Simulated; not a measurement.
{"material": "amorphous SiO₂/largely crystalline HfO₂ with an oxide layer of 50% Ce and 50% W", "family": "dipole layers between amorphous silica and largely crystalline hafnia", "design": {"dopant": "Ce", "codopant": "W", "share": 50}, "added_cations_1e14_per_cm2": {"Ce": 3.63, "W": 3.63}, "method": "Learned potentials made this structure. NEP89 quenched the two films, and PET-MAD relaxed them, and then, with every mass set to 25 u, melted the middle of the stack at 5000 K, held it at 3200 K for 4.5 ps, cooled it to 1400 K in 9 ps and then to 100 K, and relaxed it. r²SCAN at 500 eV (PAW, Γ point, dipole correction) then relaxed it for up to 12 steps, towards 0.12 eV/Å. Atoms tagged 0 stayed where the potentials put them, and those tagged 2 moved as one body. The undoped stacks' and crystalline oxides' values were calculated beforehand in the DFT code, with the same PAW files. A threshold shift is the vacuum step of a blank, which is the same stack with a layer of HfO₂, less this stack's.", "check_against_measurements": "This method missed its check: for six elements, differences between mean shifts were 0.32 V off, where 0.25 was allowed and predicting no change gives 0.44. That supports a large change's direction, and not its size. The other quantities are unchecked. No measured shift was compared for Ce. No measured shift was compared for W.", "limits": "There is no silicon channel, gate metal or fixed charge, and the layer was put at the interface by hand. The potentials have no explicit long-range electrostatics. PET-MAD's energies favour large dipoles more than r²SCAN's do, so it probably exaggerates differences between layers. The slab's free faces can set its gap. The melt's height is fixed by an assumed volume for each oxide, which the added thickness mostly repeats.", "note": "This is one small glass. Its step scatters from glass to glass by 0.6 to 1.2 V, depending on the layer, so only the mean of many is a prediction. A state's shares are as the DFT code divides it among the atoms, and another division would give other shares.", "zero_of_the_shifts": "The blank only adds HfO₂ to HfO₂, which should shift nothing, yet its vacuum step lies 0.26 ± 0.05 V from that of the stack with no layer, for an unknown cause. So the zero of these shifts is unsure by about that much, and those from the blank were mostly more negative than the measured ones.", "threshold_shift_of_all_cells_V": {"mean": -0.465, "standard_error": 0.059, "cells": 124, "mean_from_the_stack_with_no_layer": -0.196}, "r2SCAN": {"vacuum_step_hafnia_less_silica_eV": -1.38, "slab_gap_eV": 1.364, "highest_filled_state_shares": {"Si": 0.0, "O": 0.95, "Hf": 0.04, "Ce": 0.0, "W": 0.0}, "lowest_empty_state_shares": {"Si": 0.0, "O": 0.03, "Hf": 0.0, "Ce": 0.97, "W": 0.0}, "threshold_shift_V": 0.528, "largest_force_left_eV_per_angstrom": 0.078, "dopants": {"Ce": {"effective_coordination_number": 4.0, "oxygen_bond_angstrom": 2.172, "share_of_its_oxygens_on_Si": 0.19, "share_of_its_oxygens_on_Hf": 0.56}, "W": {"effective_coordination_number": 5.15, "oxygen_bond_angstrom": 1.885, "share_of_its_oxygens_on_Si": 0.05, "share_of_its_oxygens_on_Hf": 0.86}}, "Si_O_Si_bridges": 46, "oxygens_on_one_Si": 4, "O_O_bonds": 0}, "structure_from_the_learned_potentials": {"cell_angstrom": [10.5, 10.5, 30.0], "elements": "Si O Si O O O O O O Si O O O O Si Si O Si O Si O O O O Si O Si Si O O Si O O Si Si Si O O O Si O Si O O O Si Si Si Si O O O O O O O O O O O Si Si O O Si O O Si O O O O O O O Hf Hf O O Hf O O O Hf O O Hf O Hf O O Hf O Hf O O Hf Hf O O Hf O O Hf O O O O Hf Hf Hf O O O O O Hf O Hf O O O O O O O O Hf Hf O O O Hf Hf Hf O O O O O O Hf Hf O O Ce O W O O W O O O O O O O O W O O O O W Ce O O Ce O O Ce", "tags": "0001010000110101000111100111100111110110010100100001100100011101111000111121211111212121212121111122121121212222111221222221121112212212122212221111111111111111111111111111", "positions_angstrom": [[9.522, 5.212, 6.332], [1.116, 10.161, 7.542], [8.882, 2.516, 6.325], [2.34, 9.487, 11.59], [2.77, 6.05, 5.5], [8.305, 2.96, 12.3], [8.828, 3.955, 5.548], [6.67, 3.954, 8.898], [2.35, 8.626, 5.617], [1.227, 9.735, 5.953], [0.656, 7.557, 12.322], [9.568, 5.329, 12.382], [7.623, 1.512, 6.058], [4.732, 8.29, 9.995], [9.323, 7.994, 6.272], [3.366, 4.406, 9.073], [2.025, 3.406, 5.237], [4.542, 7.228, 8.783], [2.175, 1.933, 7.288], [3.051, 0.29, 10.944], [8.414, 0.987, 10.528], [0.766, 1.798, 9.456], [2.429, 1.717, 11.465], [5.944, 7.46, 7.964], [6.15, 8.318, 6.584], [4.607, 0.348, 11.338], [9.716, 6.9, 12.02], [10.292, 7.992, 9.364], [2.873, 0.288, 9.328], [8.635, 5.38, 7.7], [1.447, 2.0, 5.83], [7.223, 9.127, 10.292], [6.232, 2.351, 10.8], [5.442, 10.489, 12.692], [9.402, 3.934, 11.616], [1.429, 2.709, 10.656], [1.71, 0.561, 5.11], [4.25, 3.088, 9.323], [5.672, 8.883, 12.493], [3.375, 7.465, 6.068], [9.518, 6.581, 5.489], [7.485, 1.759, 11.605], [7.717, 8.217, 6.164], [4.222, 5.748, 9.414], [3.365, 7.484, 7.693], [2.111, 4.739, 6.213], [1.942, 7.913, 11.379], [8.258, 4.146, 8.675], [6.875, 0.624, 7.224], [3.033, 4.495, 7.509], [9.944, 7.774, 7.778], [2.825, 3.87, 14.644], [0.314, 3.166, 11.705], [5.924, 9.937, 6.676], [8.842, 2.826, 7.923], [9.823, 9.501, 9.734], [4.935, 7.755, 5.613], [0.576, 4.932, 6.712], [10.242, 9.147, 5.583], [1.346, 7.782, 9.82], [8.345, 10.131, 9.658], [5.786, 2.685, 9.308], [5.98, 1.523, 8.216], [9.417, 7.073, 10.419], [6.043, 8.248, 11.004], [9.004, 4.234, 10.086], [6.279, 6.71, 11.408], [1.67, 0.915, 8.44], [10.326, 1.927, 5.953], [8.086, 10.448, 8.069], [2.087, 4.081, 10.031], [3.119, 6.902, 11.796], [8.251, 6.783, 16.906], [1.386, 4.726, 17.155], [1.395, 4.676, 24.886], [3.282, 0.169, 20.606], [8.4, 6.121, 23.356], [3.835, 6.591, 14.696], [1.268, 6.38, 21.273], [10.107, 7.567, 20.771], [8.449, 6.285, 21.272], [1.404, 1.01, 21.192], [6.643, 2.285, 22.88], [8.059, 5.162, 19.576], [1.388, 2.232, 24.823], [8.228, 10.089, 17.604], [3.144, 3.528, 24.462], [1.606, 8.774, 20.484], [6.645, 3.535, 24.466], [3.642, 2.52, 19.431], [4.898, 9.926, 24.882], [1.37, 3.148, 15.735], [10.142, 7.528, 22.865], [3.068, 7.174, 20.642], [8.564, 3.494, 20.745], [3.122, 9.254, 16.281], [10.254, 2.214, 20.708], [5.363, 2.769, 17.988], [6.648, 10.255, 23.069], [8.401, 9.933, 24.88], [6.77, 2.35, 20.774], [3.148, 4.999, 23.07], [4.701, 0.552, 13.984], [6.289, 7.954, 20.795], [10.144, 10.254, 23.059], [6.276, 3.908, 19.553], [3.143, 2.278, 22.874], [8.719, 7.608, 13.12], [4.898, 0.869, 23.36], [10.148, 8.782, 24.448], [1.396, 0.866, 23.348], [10.137, 2.282, 22.868], [5.246, 7.533, 16.986], [9.717, 5.981, 15.168], [8.345, 0.943, 21.146], [8.396, 2.24, 24.832], [4.898, 6.117, 23.359], [8.297, 8.885, 20.9], [3.149, 8.78, 24.452], [6.658, 7.533, 22.874], [3.152, 7.526, 22.87], [3.15, 10.251, 23.062], [4.892, 4.678, 24.89], [6.596, 2.799, 16.442], [9.937, 9.087, 19.225], [1.397, 7.485, 24.818], [9.821, 6.33, 19.172], [10.152, 5.904, 17.182], [1.379, 8.939, 18.397], [8.408, 7.489, 24.831], [6.647, 5.006, 23.077], [6.964, 1.471, 18.965], [8.396, 0.873, 23.354], [1.397, 6.112, 23.352], [6.958, 8.207, 17.472], [4.891, 2.235, 24.836], [2.994, 7.641, 18.65], [4.903, 7.486, 24.829], [8.397, 4.683, 24.887], [10.147, 5.0, 23.066], [4.392, 8.922, 20.759], [6.653, 8.783, 24.458], [10.143, 3.529, 24.458], [1.399, 9.926, 24.873], [9.947, 2.666, 15.611], [4.782, 6.023, 12.892], [0.908, 7.459, 17.1], [2.692, 0.416, 16.67], [4.356, 1.315, 16.922], [7.444, 8.534, 15.421], [8.176, 6.992, 14.813], [0.941, 10.456, 17.1], [4.029, 4.16, 17.411], [5.024, 1.094, 21.196], [6.836, 5.973, 14.41], [5.142, 3.903, 13.167], [2.967, 5.257, 19.589], [2.306, 1.348, 15.13], [4.94, 6.455, 21.238], [2.51, 3.762, 18.752], [1.935, 2.315, 17.451], [6.628, 9.386, 19.251], [0.979, 3.456, 19.751], [6.901, 0.73, 12.69], [8.378, 10.205, 19.455], [3.37, 6.722, 16.667], [8.923, 4.206, 17.94], [9.617, 1.221, 19.058], [8.603, 2.144, 17.071], [2.886, 10.455, 18.694], [6.879, 6.851, 19.185], [4.546, 2.615, 14.616]]}, "structure_after_r2SCAN": {"cell_angstrom": [10.5, 10.5, 30.0], "elements": "Si O Si O O O O O O Si O O O O Si Si O Si O Si O O O O Si O Si Si O O Si O O Si Si Si O O O Si O Si O O O Si Si Si Si O O O O O O O O O O O Si Si O O Si O O Si O O O O O O O Hf Hf O O Hf O O O Hf O O Hf O Hf O O Hf O Hf O O Hf Hf O O Hf O O Hf O O O O Hf Hf Hf O O O O O Hf O Hf O O O O O O O O Hf Hf O O O Hf Hf Hf O O O O O O Hf Hf O O Ce O W O O W O O O O O O O O W O O O O W Ce O O Ce O O Ce", "tags": "0001010000110101000111100111100111110110010100100001100100011101111000111121211111212121212121111122121121212222111221222221121112212212122212221111111111111111111111111111", "positions_angstrom": [[9.522, 5.212, 6.332], [1.116, 10.161, 7.542], [8.882, 2.516, 6.325], [2.222, 9.575, 11.608], [2.77, 6.05, 5.5], [8.257, 2.994, 12.31], [8.828, 3.955, 5.548], [6.67, 3.954, 8.898], [2.35, 8.626, 5.617], [1.227, 9.735, 5.953], [0.511, 7.647, 12.308], [9.496, 5.381, 12.37], [7.623, 1.512, 6.058], [4.687, 8.332, 9.966], [9.323, 7.994, 6.272], [3.351, 4.415, 9.072], [2.025, 3.406, 5.237], [4.542, 7.228, 8.783], [2.175, 1.933, 7.288], [2.997, 0.341, 10.96], [8.377, 1.013, 10.552], [0.754, 1.805, 9.452], [2.388, 1.775, 11.485], [5.944, 7.46, 7.964], [6.15, 8.318, 6.584], [4.549, 0.385, 11.348], [9.59, 6.951, 11.975], [10.229, 8.018, 9.355], [2.864, 0.314, 9.346], [8.635, 5.38, 7.7], [1.447, 2.0, 5.83], [7.166, 9.183, 10.297], [6.192, 2.356, 10.801], [5.366, 10.534, 12.714], [9.352, 3.97, 11.619], [1.381, 2.743, 10.645], [1.71, 0.561, 5.11], [4.237, 3.101, 9.318], [5.597, 8.929, 12.481], [3.375, 7.465, 6.068], [9.518, 6.581, 5.489], [7.437, 1.78, 11.623], [7.717, 8.217, 6.164], [4.201, 5.76, 9.434], [3.365, 7.484, 7.693], [2.111, 4.739, 6.213], [1.803, 8.014, 11.372], [8.258, 4.146, 8.675], [6.875, 0.624, 7.224], [3.033, 4.495, 7.509], [9.944, 7.774, 7.778], [2.39, 3.995, 14.427], [0.27, 3.206, 11.705], [5.924, 9.937, 6.676], [8.842, 2.826, 7.923], [9.778, 9.522, 9.757], [4.935, 7.755, 5.613], [0.576, 4.932, 6.712], [10.242, 9.147, 5.583], [1.279, 7.838, 9.813], [8.307, 10.163, 9.669], [5.772, 2.692, 9.298], [5.98, 1.523, 8.216], [9.339, 7.08, 10.369], [5.984, 8.302, 10.992], [8.996, 4.247, 10.083], [6.194, 6.757, 11.382], [1.67, 0.915, 8.44], [10.326, 1.927, 5.953], [8.086, 10.448, 8.069], [2.062, 4.101, 10.024], [2.984, 7.007, 11.75], [7.837, 7.0, 16.721], [0.899, 4.898, 16.932], [0.843, 4.919, 24.695], [2.756, 0.38, 20.44], [7.848, 6.364, 23.165], [3.563, 6.636, 14.596], [0.725, 6.62, 21.082], [9.578, 7.799, 20.589], [7.861, 6.544, 21.076], [0.85, 1.249, 20.995], [6.091, 2.528, 22.689], [7.525, 5.387, 19.394], [0.836, 2.476, 24.632], [7.699, 10.344, 17.42], [2.591, 3.772, 24.271], [1.073, 8.995, 20.291], [6.093, 3.778, 24.275], [3.129, 2.776, 19.226], [4.346, 10.17, 24.692], [0.905, 3.329, 15.507], [9.59, 7.771, 22.674], [2.547, 7.391, 20.453], [8.025, 3.734, 20.557], [2.603, 9.444, 16.108], [9.721, 2.456, 20.519], [4.839, 2.994, 17.811], [6.096, 10.498, 22.878], [7.848, 10.176, 24.689], [6.222, 2.598, 20.59], [2.596, 5.242, 22.88], [4.559, 0.605, 13.964], [5.774, 8.163, 20.599], [9.592, 10.498, 22.868], [5.74, 4.152, 19.366], [2.59, 2.521, 22.684], [8.511, 7.696, 12.967], [4.346, 1.113, 23.169], [9.596, 9.025, 24.258], [0.843, 1.11, 23.157], [9.584, 2.525, 22.678], [4.811, 7.917, 16.75], [9.383, 6.164, 15.04], [7.793, 1.181, 20.953], [7.844, 2.483, 24.641], [4.346, 6.361, 23.168], [7.769, 9.142, 20.744], [2.597, 9.024, 24.262], [6.106, 7.776, 22.683], [2.599, 7.77, 22.679], [2.598, 10.494, 22.871], [4.34, 4.922, 24.7], [6.074, 3.019, 16.26], [9.402, 9.322, 19.034], [0.845, 7.728, 24.627], [9.295, 6.536, 19.021], [9.702, 6.091, 17.061], [0.875, 9.158, 18.216], [7.855, 7.732, 24.64], [6.095, 5.249, 22.886], [6.409, 1.721, 18.774], [7.844, 1.117, 23.163], [0.845, 6.356, 23.161], [6.544, 8.457, 17.269], [4.338, 2.479, 24.645], [2.535, 7.897, 18.474], [4.351, 7.729, 24.638], [7.845, 4.927, 24.696], [9.594, 5.243, 22.875], [3.874, 9.148, 20.589], [6.101, 9.026, 24.268], [9.591, 3.772, 24.267], [0.846, 10.17, 24.682], [9.464, 2.872, 15.452], [4.611, 6.095, 12.8], [0.433, 7.648, 16.976], [2.199, 0.614, 16.505], [3.867, 1.52, 16.733], [7.138, 8.748, 15.198], [7.864, 7.182, 14.659], [0.443, 10.682, 16.937], [3.528, 4.402, 17.224], [4.473, 1.338, 21.001], [6.544, 6.119, 14.28], [4.858, 3.955, 13.066], [2.404, 5.492, 19.376], [1.839, 1.495, 14.925], [4.412, 6.673, 21.031], [1.981, 3.993, 18.53], [1.476, 2.523, 17.222], [6.118, 9.621, 19.072], [0.436, 3.664, 19.5], [6.831, 0.77, 12.72], [7.855, 10.435, 19.292], [2.964, 6.964, 16.495], [8.395, 4.415, 17.752], [9.068, 1.467, 18.876], [8.078, 2.374, 16.886], [2.385, 10.673, 18.52], [6.373, 7.088, 18.958], [4.083, 2.696, 14.437]]}, "run_times": ["melt and quench of 2 cells with the learned potential PET-MAD, 64 runs (172 atoms): 3,196 to 5,453 s each on 4 vCPUs (AMD EPYC).", "r²SCAN relaxation, 128 runs (172 atoms): 432 to 8,788 s each on 16 vCPUs (AMD EPYC, Intel Xeon).", "HSE06 single point, 4 runs (172 atoms): 599 to 1,943 s each on 16 vCPUs (AMD EPYC, Intel Xeon)."]}